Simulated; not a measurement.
{"formula": "Li4Co3Sn3Sb2O16", "space_group": "Cm", "property": "altermagnetism and spin splitting", "method": {"name": "r²SCAN+U (U = 2.3 eV on Co)", "program": "dft", "known_error": "Its classing of a given order agreed with a second analysis for all 137 antiferromagnets in our tests, so it is as sure as the calculated order and structure."}, "notes": ["These values belong to the calculated collinear order, which may well not be the real one, and another order would have others.", "The values leave out spin–orbit coupling.", "The remaining notes are on the crystal's structure and ground state.", "In our tests on oxides, the gap in r²SCAN with a U missed measured ones by 0.5 eV on average, and was about as often too wide as too narrow.", "r²SCAN+U can choose the wrong magnetic order, or give one to a crystal that really has none."], "values": {"is_altermagnet": false, "largest_spin_moment_within_a_sphere_μB": 2.58}, "structure": {"cell": {"a": 10.64, "b": 6.082, "c": 9.657, "beta": 90.89}, "sites": [["Li", "2a", 0, 0, 0], ["Li", "2a", 0.0852, 0, 0.542], ["Li", "2a", 0.3378, 0, 0.6007], ["Li", "2a", 0.6632, 0, 0.0857], ["Co", "2a", 0.1619, 0, 0.2764], ["Co", "4b", 0.0747, 0.2593, 0.7868], ["Sn", "2a", 0.8222, 0, 0.7794], ["Sn", "4b", 0.4058, 0.2483, 0.2884], ["Sb", "2a", 0.3194, 0, 0.0043], ["Sb", "2a", 0.6517, 0, 0.5126], ["O", "2a", 0.1584, 0, 0.9083], ["O", "2a", 0.3277, 0, 0.3968], ["O", "2a", 0.4725, 0, 0.1532], ["O", "2a", 0.512, 0, 0.6424], ["O", "2a", 0.6654, 0, 0.8885], ["O", "2a", 0.8119, 0, 0.3919], ["O", "2a", 0.9877, 0, 0.1889], ["O", "2a", 0.9894, 0, 0.6944], ["O", "4b", 0.0753, 0.2511, 0.4009], ["O", "4b", 0.2342, 0.276, 0.6368], ["O", "4b", 0.2558, 0.2224, 0.1485], ["O", "4b", 0.4036, 0.2455, 0.9065]], "relaxed_in": "r²SCAN+U (U = 2.3 eV on Co)", "starting_structure": "a calculated one from the Alexandria database"}, "ground_state": {"method": "r²SCAN+U", "program": "dft", "energy_above_hull_meV_per_atom": 31, "magnetic_order": "antiferromagnetic"}, "notes_on_the_results": {"notes": ["In the calculated order, spins are opposed in all of the Co2–Co2 pairs at 2.93 Å and in all at 3.15 Å. An element's sites are numbered as they come in the structure. The real crystal's pattern can be another.", "It isn't an altermagnet, since a translation takes one spin's atoms to the other's, which makes the two spins' bands the same at every k-point. None of the orders that were searched is one."]}}